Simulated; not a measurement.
{"formula": "Ba4Zr3O10", "space_group": "I4/mmm", "property": "vacancy", "of": {"defect": "Ba vacancy", "site": ["Ba", "4e", 0, 0, 0.2963], "charge": 0}, "method": {"name": "r²SCAN supercell, relaxed in a fixed cell", "program": "dft", "known_error": "In 25 pure metals the vacancy's energy was 0.3 eV from the measured one on average and up to 1.1 eV off, and five vacancies other than O's in compounds with a gap were 0.2 to 1.1 eV too low; no alloy or metallic compound was checked, and of magnetic compounds only two oxides, whose O vacancies were 0.3 and 0.9 eV too high."}, "notes": ["It is in a supercell of 136 atoms that repeats every 11.9 Å.", "In the compound the chemical potential of Ba is at most its element's, and wherever it is lower, the vacancy costs less by as much.", "Only the neutral defect was calculated, though in a crystal with a gap a charged one may cost less.", "An element's sites are numbered in the order in which the structure lists them.", "The remaining notes are on the crystal's structure and ground state.", "The gap in r²SCAN is typically 20 to 30% too narrow, by our tests."], "structure": {"cell": {"a": 4.204, "c": 30.258}, "sites": [["Ba", "4e", 0, 0, 0.2963], ["Ba", "4e", 0, 0, 0.4311], ["Zr", "2a", 0, 0, 0], ["Zr", "4e", 0, 0, 0.1399], ["O", "4c", 0, 0.5, 0], ["O", "4e", 0, 0, 0.0695], ["O", "4e", 0, 0, 0.2089], ["O", "8g", 0, 0.5, 0.139]], "relaxed_in": "r²SCAN", "starting_structure": "a calculated one from the Alexandria database"}, "values": {"formation_energy_with_its_atom_put_in_its_element_eV": 8.61, "element_as": "bcc Ba (space group Im-3m)", "change_of_net_moment_muB": 0.0}, "ground_state": {"method": "r²SCAN", "program": "dft", "energy_above_hull_meV_per_atom": 0, "magnetic_order": "none"}, "notes_on_the_results": {"notes": ["Of the sites that DFT relaxed, the cheapest is Ba1. With no atom moved, it would take 10.15 eV in a run without spin, and perhaps far less with spin.", "Relaxing moves the nearest atoms: 9 O by between 0.55 Å inwards and 0.59 Å outwards. That counts only the distance from the site, and the whole move is up to 3.17 Å. The distances that shorten by 0.4 Å or more, to under 3.6 Å, are 1 Ba–O from 2.98 to 2.52 Å, 1 O–Zr from 5.46 to 2.30 Å, 2 Ba–O from 4.97 to 3.08 Å, 1 O–O from 3.88 to 1.47 Å, 2 O–O from 5.06 to 2.88 Å, 1 O–O from 3.88 to 3.44 Å and 2 more, which may include new bonds.", "The crystal's gap in r²SCAN is 3.72 eV, and the vacancy leaves no level deep in it, and no free electrons or holes. Its filled levels lie up to about 0.3 eV above the valence band.", "A learned potential (PET-OMat) gave DFT its first guesses, and found no other low minimum by pushing the atoms around this vacancy. Seven further starting structures for DFT had a new bond between two of the vacancy's anions. One of those gave the lowest form. Also relaxed: Ba1 from its first guess, 0.19 eV higher (its largest move is O's 0.23 Å); Ba1 from a starting structure with bonded anions, 0.44 eV higher (its largest move is O's 1.25 Å and its shortest new contact is O–O at 1.50 Å); Ba2 from its first guess, 0.78 eV higher (its largest move is O's 0.13 Å); Ba2 from a starting structure with bonded anions, 1.29 eV higher; Ba1 from a starting structure with bonded anions, 1.29 eV higher; Ba2 from a starting structure with bonded anions, 1.34 eV higher; Ba2 from a starting structure with bonded anions, 1.55 eV higher; Ba2 from a starting structure with bonded anions, 1.93 eV higher."]}, "run_times": {"this_property": ["The learned potential PET-OMat, relaxations of a supercell with a vacancy (135 atoms, 2 defect positions): 3.0 min on 16 vCPUs (AMD EPYC).", "r²SCAN relaxation in a fixed cell, 12 runs (6 k-points): from 82 s (135 atoms, 6 steps) to 3.7 min (135 atoms, 17 steps) on 16 vCPUs (AMD EPYC), summing to 27 min.", "r²SCAN single point, 26 runs (135 atoms): from 69 s (6 k-points) to 9.5 min (6 k-points, spin-polarised) on 16 vCPUs (AMD EPYC), summing to 61 min.", "r²SCAN single point, 2 runs (17 atoms): 13 s (48 k-points) and 15 s (72 k-points) on 4 vCPUs (AMD EPYC).", "Together these used 24 vCPU-hours.", "Its runs, timed or not, include those on the perfect crystal, but not any shared ones behind its element's energy."]}}